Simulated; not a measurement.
{"formula": "YCo3B2", "space_group": "P6/mmm", "property": "relaxed structure and ground state", "method": {"name": "r²SCAN+D4", "program": "dft", "in_general": "The crystal is relaxed with density functional theory in a plane-wave PAW code, using r²SCAN+D4, with spin. That is r²SCAN, a meta-GGA functional, with the D4 correction for dispersion forces. DFT starts from a learned potential's guess (PET-MAD or PET-OMat) where that lies near the starting structure, and from the starting structure too where the guess goes far. A few collinear magnetic orders are tried wherever a moment survives, and the relaxation keeps the starting symmetry unless such an order lowers it. All this is at 0 K, for perfectly ordered crystals, without zero-point energy, spin–orbit coupling or a Hubbard U. D4 adds an attraction between pairs of atoms, whose strength goes by their elements, their numbers of neighbours and their estimated charges, and a term for triples. For many elements the pairs' strength can change abruptly with the number of neighbours, which put steps of up to 40 meV per atom in the energies of their measured crystals as we scaled the cells. Such steps turned up with Be, Na, Mg, K, Ca, Cr, Mn, Fe, Co, Ni, Rb, Sr, Tc, Ru, Pd, In, Sn, Cs, Ba, Eu, Re, Os, Tl and Pb, though seldom with some of them. Smaller ones, of up to about 7 meV per atom, also turned up with some of the other elements, most often Mo and W.", "caveats": ["In our tests, without D4, r²SCAN made most magnetic metals' net moments too large, a few by over half. A weak moment can be several times too large, and even a large one may not be real.", "r²SCAN puts the magnetic metals Cr, Fe and Co too low in energy beside many of their compounds, so one that has been made can seem unstable, most of all where that element is among its competing phases. In our tests, the formation energies of CoSb, Co₂P, Zr₂Co, HfCo₂, FeGe, FeSi and Cr₃Si lay about 0.1 to 0.2 eV per atom above measured ones, but those of Pt's alloys with Cr or Fe (CrPt₃, FePt, FePt₃ and Fe₃Pt) lay about as far below."]}, "notes": ["r²SCAN puts the magnetic metals Cr, Fe and Co too low in energy beside many of their compounds, so one that has been made can seem unstable, most of all where that element is among its competing phases. In our tests, the formation energies of CoSb, Co₂P, Zr₂Co, HfCo₂, FeGe, FeSi and Cr₃Si lay about 0.1 to 0.2 eV per atom above measured ones, but those of Pt's alloys with Cr or Fe (CrPt₃, FePt, FePt₃ and Fe₃Pt) lay about as far below.", "In our tests, without D4, r²SCAN made most magnetic metals' net moments too large, a few by over half. A weak moment can be several times too large, and even a large one may not be real.", "The dispersion term of r²SCAN+D4 can change abruptly with an atom's number of neighbours. As we scaled measured crystals' cells, this put steps of up to 9 meV per atom in the energies of some with Co. We didn't check this crystal or its elements' references for such a step. One could make its cell and energy wrong."], "structure": {"cell": {"a": 5.017, "c": 2.933}, "sites": [["Y", "1a", 0, 0, 0], ["Co", "3g", 0.5, 0, 0.5], ["B", "2c", "1/3", "2/3", 0]], "relaxed_in": "r²SCAN+D4", "starting_structure": "a measured one from the Crystallography Open Database", "before_relaxation": {"space_group": "P6/mmm", "cell": {"a": 5.051, "c": 3.035}, "sites": [["Y", "1a", 0, 0, 0], ["Co", "3g", 0.5, 0, 0.5], ["B", "2c", "1/3", "2/3", 0]]}}, "values": {"volume_Å3_per_atom": 10.65, "density_g_per_cm3": 7.46, "formation_energy_eV_per_atom": -0.426, "band_gap_eV": 0.0, "magnetic_order": "antiferromagnetic", "net_spin_moment_μB_per_formula_unit": 0.0, "largest_atomic_spin_moment_μB": 0.61}, "measured": ["Measured at an unlisted temperature: a = 5.051 Å and c = 3.035 Å (Ido et al., Journal of Applied Physics, 1994; COD 1510628). The relaxed volume is 4.7% smaller."], "notes_on_the_results": {"notes": ["Relaxed YCo₃B₂: space group P6/mmm, 6 atoms in the primitive cell, 10.65 Å³ per atom, 7.46 g/cm³", "Neighbours: Y has 6 B at 2.90 Å, 12 Co at 2.91 Å and 2 Y at 2.93 Å. Co has 4 B at 2.06 Å, 4 Co at 2.51 Å and 4 Y at 2.91 Å. B has 6 Co at 2.06 Å and 3 Y at 2.90 Å [BCo₆Y₃ tricapped trigonal prism].", "Formation energy: −0.426 eV per atom, from hcp Y (space group P6_3/mmc, ferromagnetic in r²SCAN+D4, unlike the real metal; the moments lower it by about 40 meV per atom), ferromagnetic fcc Co (space group Fm-3m; r²SCAN+D4 puts this form 26 meV per atom lower than hcp Co) and α-rhombohedral B (space group R-3m).", "Magnetism: antiferromagnetic, with no net moment. Spins are opposed in 2/3 of the Co–Co pairs at 2.51 Å and in none at 2.93 Å. The spins form (110) layers 1.3 Å apart, two up and two down. The moments within atomic spheres, whose radii are about 0.4 of each atom's shortest bond and so grow with it, are Co ±0.61 and ±0.56 μB.", "This is the lowest state found from seven collinear starts. On the structure relaxed from parallel spins, rougher runs with fewer k-points give the states these energies in meV per Co, by the share of Co–Co pairs that are opposed: this order (2/3 at 2.51 Å and 1/3 at 4.34 Å), −14.9; 2/3 at 2.51 Å and 2/3 at 4.34 Å, −9.1; parallel (0.4 μB on Co), 0; no moments, +18.4. With each relaxed and with the full k-points, this state lies 15.5 meV per Co below parallel spins.", "Band gap (r²SCAN+D4): none, so it is a metal. The density of states at the Fermi level, averaged over about 0.1 eV, is 0.32 per eV per atom."]}, "run_times": {"this_calculation": ["r²SCAN+D4 single point, 8 runs: from 5 s (6 atoms, 588 k-points, light settings) to 29 s (12 atoms, 288 k-points, spin-polarised, light settings) on 4 vCPUs (AMD EPYC), summing to 91 s.", "r²SCAN+D4 single point (12 atoms, 850 k-points, spin-polarised): 16 s on 16 vCPUs (AMD EPYC).", "r²SCAN+D4 relaxation (6 atoms, 768 k-points, spin-polarised, 6 steps): 24 s on 4 vCPUs (Intel Xeon).", "r²SCAN+D4 relaxation (12 atoms, 850 k-points, spin-polarised, 4 steps): 22 s on 16 vCPUs (AMD EPYC).", "r²SCAN+D4 single point, 3 runs (12 atoms, spin-polarised, light settings): from 19 s (294 k-points) to 50 s (288 k-points) on 4 vCPUs (AMD EPYC), summing to 1.7 min.", "r²SCAN+D4 single point with band energies (12 atoms, 850 k-points, bands at 308 k-points, spin-polarised): 29 s on 16 vCPUs (AMD EPYC).", "Together these used 32 vCPU-minutes."]}}